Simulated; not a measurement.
{"formula": "Sc2Ni21B6", "space_group": "Fm-3m", "property": "plasma frequency and Fermi velocity", "method": {"name": "r²SCAN", "program": "The DFT code and BoltzTraP2 26.3.1", "known_error": "In our tests on 28 metals, its plasma frequencies missed the measured ones by 13% in the median and were mostly too high, most of all in the magnets Fe and FeSn, at 1.7 and 2.6 times the measured."}, "notes": ["BoltzTraP2 interpolated the bands from 73 irreducible k-points. The sums over the Fermi surface are at 300 K, without spin–orbit coupling. The plasma frequency is Drude's, unscreened. All electrons are taken to have one mean free path λ, which isn't calculated. Correlations that make electrons heavier are left out.", "These are the figures of the magnetic order that is given, and can change much with that order."], "caution": "The crystal's structure or ground state is in some doubt; see the notes after the results.", "values": {"plasma_frequency_eV": 2.87, "rms_fermi_velocity_1e5_m_per_s": 2.61, "resistivity_times_mean_free_path_1e-16_ohm_m2": 18.4, "spin_polarisation_of_current_percent": 24}, "structure": {"cell": {"a": 10.463}, "sites": [["Sc", "8c", 0.25, 0.25, 0.25], ["Ni", "4a", 0, 0, 0], ["Ni", "32f", 0.3854, 0.3854, 0.3854], ["Ni", "48h", 0, 0.1691, 0.1691], ["B", "24e", 0.2708, 0, 0]], "relaxed_in": "r²SCAN", "starting_structure": "a measured one from the Crystallography Open Database"}, "ground_state": {"method": "r²SCAN", "program": "dft", "energy_above_hull_meV_per_atom": 0, "magnetic_order": "ferromagnetic"}, "notes_on_the_results": {"notes": ["The mean plasma frequency is 2.26 eV for the majority spin and 1.76 eV for the minority spin, which add in squares. In these sums the two spins have 0.21 and 0.25 states per eV and atom, with root-mean-square velocities of 3.04 and 2.17 × 10⁵ m/s. With one relaxation time, the current's spin polarisation is 24%, in favour of the majority spin.", "The remaining notes are on the crystal's structure and ground state.", "DFT often gives a metal weak moments that the real one lacks, so this one's may not be real."]}, "run_times": {"this_property": ["r²SCAN single point with band energies, 7 runs (29 atoms, 8×8×8 k-mesh, spin-polarised): from 45 s (bands at 20 k-points) to 2.1 min (bands at 160 k-points) on 16 vCPUs (AMD EPYC), summing to 9.4 min.", "BoltzTraP2, band interpolation and Boltzmann transport, 3 runs (29 atoms): from 13 s (32 bands, 20 irreducible k-points) to 14 s (33 bands, 73 irreducible k-points) on 4 vCPUs (AMD EPYC), summing to 41 s.", "Together these used 2.6 vCPU-hours."]}}